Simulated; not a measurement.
{"formula": "Rb2BaSnTe4", "space_group": "I-42m", "property": "band gap", "method": {"name": "HSE06, without phonons or spin–orbit coupling, but for the values that name the coupling", "program": "dft", "known_error": "In our tests on 150 semiconductors to which it gave 1 to 4 eV, HSE06 missed the measured gap by 0.3 eV on average, and was up to about 1 eV too narrow in ionic ones."}, "notes": ["The change that spin–orbit coupling makes to the gap is from HSE06 made self-consistent with it.", "In our tests on 16 gaps under 4 eV, HSE06 with the coupling was 0.2 eV narrower than measured on average, and it can be 1 eV narrower in an ionic crystal.", "Coordinates of k are in the reciprocal axes of the conventional cell."], "values": {"band_gap_eV": 1.77, "gap_type": "direct", "valence_top_at": "zone-boundary point k = (1, 0, 0)", "conduction_bottom_at": "zone-boundary point k = (1, 0, 0)", "least_direct_gap_eV": 1.77, "band_gap_with_spin_orbit_eV": 1.56, "gap_type_with_spin_orbit": "indirect", "least_direct_gap_with_spin_orbit_eV": 1.7}, "structure": {"cell": {"a": 8.662, "c": 8.339}, "sites": [["Rb", "4c", 0, 0.5, 0], ["Ba", "2a", 0, 0, 0], ["Sn", "2b", 0, 0, 0.5], ["Te", "8i", 0.1858, 0.1858, 0.3053]], "relaxed_in": "r²SCAN+rVV10", "starting_structure": "a calculated one, made by putting other elements into a structure from the Materials Project or the Crystallography Open Database and relaxing it with the learned potential PET-OMat"}, "ground_state": {"method": "r²SCAN+rVV10", "program": "dft", "energy_above_hull_meV_per_atom": 12, "band_gap_eV": 1.31, "band_gap_with_spin_orbit_eV": 1.17, "magnetic_order": "none"}, "run_times": {"this_property": ["HSE06 single point with band energies, 2 runs (8 atoms, bands at 1 k-point): 14 s (16 k-points) and 29 s (4×4×4 k-mesh) on 16 vCPUs (Intel Xeon).", "HSE06+SOC single point with band energies (8 atoms, 16 k-points, bands at 1 k-point): 77 s on 16 vCPUs (Intel Xeon).", "Together these used 32 vCPU-minutes."]}}